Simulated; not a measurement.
{"formula": "Yb2(CN2)3", "space_group": "R-3c", "property": "a calculation that gave no result", "of": {"calculation": "small strains"}, "method": {"name": "small strains, for the crystal as relaxed in r²SCAN", "program": "The DFT code for the ground state"}, "notes": ["The remaining notes are on the crystal's structure and ground state.", "r²SCAN binds trivalent Yb too weakly, by about 0.6 eV for each Yb atom beyond its usual error, and divalent YbCl₂ by 0.4, in our tests against measurement. It also puts Yb's filled 4f levels too high, which narrows the gap of a compound of divalent Yb or closes it.", "Beside the open 4f shell of trivalent Ce, Eu or Yb, the gap in r²SCAN usually opens at the 4f levels, and was 4 to 8 times too narrow in our tests on five oxides.", "r²SCAN can choose the wrong magnetic order, or give one to a crystal that really has none."], "caution": "The crystal's structure or ground state is in some doubt; see the notes after the results.", "structure": {"cell": {"a": 6.293, "c": 29.728}, "sites": [["Yb", "12c", 0, 0, 0.1641], ["C", "18e", 0.2968, 0, 0.25], ["N", "36f", 0.0049, 0.4076, 0.9557]], "relaxed_in": "r²SCAN", "starting_structure": "a calculated one from the Materials Project"}, "ground_state": {"method": "r²SCAN", "program": "dft", "energy_above_hull_meV_per_atom": 0, "magnetic_order": "ferromagnetic", "kind_of_order_is_decided_in_this_method": false}, "notes_on_the_results": {"notes": ["A strained cell's electrons did not reach self-consistency.", "The remaining notes are on the crystal's structure and ground state.", "Learned potentials relaxed some other structures of this formula and put them higher, and DFT didn't calculate them, so one may still be lower.", "A distortion to a lower symmetry strains the crystal by up to 0.2% and shifts atoms by up to 0.02 Å, which is averaged out in the structure that is given."]}, "run_times": {"this_calculation": ["r²SCAN relaxation in a fixed cell for the elastic constants, with its SCF unconverged, 4 runs (22 atoms, 405 k-points, spin-polarised): 11 to 27 min each on 16 vCPUs (AMD EPYC), summing to 67 min."]}}